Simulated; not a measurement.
{"formula": "LaPt3B", "space_group": "P4mm", "property": "electric field gradients and quadrupole couplings", "method": {"name": "r²SCAN", "program": "dft", "known_error": "These runs use's own PAW data, which differ from the ground state's."}, "notes": ["The gradients are for atoms at rest. Vzz is the tensor's principal value of largest size. A coupling is the size of eQVzz/h, for the isotope's tabulated quadrupole moment Q (Stone, IAEA, INDC(NDS)-0833, 2021). A site's number counts its element's sites in the structure's order.", "Spin–orbit coupling is left out, which can move the gradients at and beside Pt. In our tests it moved some heavy elements' by next to nothing, and Bi's in Bi₂Se₃ by over half."], "caution": "Some of these results are doubtful; see the notes after them.", "structure": {"cell": {"a": 4.041, "c": 5.135}, "sites": [["La", "1a", 0, 0, 0], ["Pt", "1b", 0.5, 0.5, 0.1134], ["Pt", "2c", 0.5, 0, 0.5155], ["B", "1b", 0.5, 0.5, 0.6993]], "relaxed_in": "r²SCAN", "starting_structure": "a calculated one from the Open Quantum Materials Database"}, "values": {"sites": {"La": {"Vzz_1e21_V_per_m2": -3.1, "asymmetry": 0.0, "isotope": "139La", "quadrupole_coupling_size_MHz": 15.5, "highest_NQR_line_MHz": 3.31}, "Pt1": {"Vzz_1e21_V_per_m2": -40.3, "asymmetry": 0.0, "Vzz_axis": "along c (towards a neighbouring B)"}, "Pt2": {"Vzz_1e21_V_per_m2": 22.8, "asymmetry": 0.49, "Vzz_axis": "along c"}, "B": {"Vzz_1e21_V_per_m2": -0.6, "asymmetry": 0.0, "isotope": "11B", "quadrupole_coupling_size_MHz": 0.587, "highest_NQR_line_MHz": 0.293}}}, "ground_state": {"method": "r²SCAN", "program": "dft", "energy_above_hull_meV_per_atom": 0, "magnetic_order": "none"}, "notes_on_the_results": {"notes": ["By Löwdin's projections in the DFT code, Pt1's d orbitals hold 8.93 electrons, and dxy + dx²−y² − (dxz + dyz)/2 − dz² is +0.14, with z along the axis of Vzz; Pt2's d orbitals hold 8.91 electrons, and dxy + dx²−y² − (dxz + dyz)/2 − dz² is −0.12, with z along the axis of Vzz. These counts move charge from anions to cations, so they compare only between sites with like neighbours, and to about 0.03 electron. A positive imbalance makes Vzz more positive, but uneven p orbitals, which aren't counted, often outweigh it.", "The gradient at Pt1 and Pt2 is what is left of large parts that cancel.", "At La and B, a coarser mesh of k-points may change the gradient by up to a quarter, or by 0.04 × 10²¹ V/m² where it is small.", "We haven't compared a gradient at Pt1 and Pt2 with measurement, so the known error doesn't cover it."]}, "run_times": {"this_property": ["r²SCAN single point with electric field gradients (5 atoms, 4,400 k-points): 96 s on 4 vCPUs (Intel Xeon).", "r²SCAN single point with electric field gradients on a coarser k-mesh as a check (5 atoms, 2,178 k-points): 23 s on 4 vCPUs (Intel Xeon).", "r²SCAN single point (5 atoms, 1,008 k-points): 15 s on 4 vCPUs (AMD EPYC).", "Together these used 8.9 vCPU-minutes."]}}